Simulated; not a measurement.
{"formula": "C10H12CuN4O6S2", "space_group": "P-1", "property": "electric field gradients and quadrupole couplings", "method": {"name": "r²SCAN+rVV10", "program": "dft", "known_error": "In our tests on 74 crystals, none a known magnet or with a U, 83 quadrupole couplings lay typically 10% from the measured ones, but small ones can be far off, and in four salts with nearly degenerate d orbitals Fe's Mössbauer splittings were mostly 1.6 to 3 times too large."}, "notes": ["The gradients are for atoms at rest. Vzz is the tensor's principal value of largest size. A coupling is the size of eQVzz/h, for the isotope's tabulated quadrupole moment Q (Stone, IAEA, INDC(NDS)-0833, 2021). A site's number counts its element's sites in the structure's order.", "The gradients are those of the magnetic state, whose order, uneven filling of the orbitals or slight distortion can give a site a gradient or an asymmetry that the structure's symmetry forbids. Where it makes a site's atoms differ, the largest is given. An NQR line leaves out the hyperfine field of that order, which would split it.", "Our tests had no ²H, and no ¹⁴N in a molecule. Where water or a CH₃, NH₃ or NH₄ group turns, a measured coupling is an average, and can be far smaller.", "The remaining notes are on the crystal's structure and ground state.", "r²SCAN binds monovalent Cu in oxides too weakly against divalent Cu and the metal, by about 0.1 eV for each Cu atom in our test against measurement. So it makes Cu₂O unstable against CuO and Cu, though the real one is stable.", "Without a U, the gap in r²SCAN+rVV10 of a compound with moments on an open d shell can be several times too narrow.", "r²SCAN+rVV10 can choose the wrong magnetic order, or give one to a crystal that really has none."], "caution": "Some of these results are doubtful; see the notes after them.", "structure": {"cell": {"a": 9.374, "b": 9.613, "c": 9.717, "alpha": 68.07, "beta": 62.1, "gamma": 70.38}, "sites": [["Cu", "2i", 0.1916, 0.1588, 0.419], ["C", "2i", 0.1483, 0.8573, 0.679], ["C", "2i", 0.193, 0.7081, 0.4997], ["C", "2i", 0.2032, 0.8577, 0.4275], ["C", "2i", 0.2392, 0.9421, 0.2609], ["C", "2i", 0.2544, 0.2616, 0.6176], ["C", "2i", 0.2582, 0.1676, 0.0737], ["C", "2i", 0.284, 0.89, 0.1319], ["C", "2i", 0.3351, 0.4177, 0.2287], ["C", "2i", 0.4348, 0.2185, 0.5107], ["C", "2i", 0.4912, 0.301, 0.2315], ["O", "2i", 0.091, 0.6523, 0.055], ["O", "2i", 0.1462, 0.2138, 0.6125], ["O", "2i", 0.1987, 0.371, 0.3037], ["O", "2i", 0.2238, 0.3331, 0.715], ["O", "2i", 0.3471, 0.5512, 0.1486], ["O", "2i", 0.4641, 0.1764, 0.3726], ["N", "2i", 0.1178, 0.9068, 0.8023], ["N", "2i", 0.1767, 0.9425, 0.5286], ["N", "2i", 0.2275, 0.0983, 0.2283], ["N", "2i", 0.2544, 0.3169, 0.0038], ["H", "2i", 0.0163, 0.3477, 0.8537], ["H", "2i", 0.0985, 0.829, 0.9133], ["H", "2i", 0.1066, 0.0203, 0.7828], ["H", "2i", 0.1731, 0.6237, 0.1018], ["H", "2i", 0.2055, 0.6219, 0.4466], ["H", "2i", 0.1912, 0.3919, 0.0732], ["H", "2i", 0.2612, 0.3542, 0.889], ["H", "2i", 0.3047, 0.7733, 0.1297], ["H", "2i", 0.4167, 0.6419, 0.7851], ["H", "2i", 0.4618, 0.7466, 0.8712], ["H", "2i", 0.4863, 0.1176, 0.5864], ["H", "2i", 0.4978, 0.3108, 0.4769], ["S", "2i", 0.1532, 0.6667, 0.7019], ["S", "2i", 0.3092, 0.0396, 0.9612]], "relaxed_in": "r²SCAN+rVV10", "starting_structure": "a measured one from the Crystallography Open Database"}, "values": {"sites": {"Cu": {"Vzz_1e21_V_per_m2": -8.47, "asymmetry": 0.04, "Vzz_axis": "at 88° to its shortest bond (to O)", "isotope": "63Cu", "quadrupole_coupling_size_MHz": 45.0, "highest_NQR_line_MHz": 22.5}, "C1": {"Vzz_1e21_V_per_m2": 1.53, "asymmetry": 0.9}, "C2": {"Vzz_1e21_V_per_m2": 1.87, "asymmetry": 0.88}, "C3": {"Vzz_1e21_V_per_m2": -1.93, "asymmetry": 0.07}, "C4": {"Vzz_1e21_V_per_m2": -1.9, "asymmetry": 0.17}, "C5": {"Vzz_1e21_V_per_m2": 3.95, "asymmetry": 0.41}, "C6": {"Vzz_1e21_V_per_m2": -1.45, "asymmetry": 0.86}, "C7": {"Vzz_1e21_V_per_m2": -2.21, "asymmetry": 0.72}, "C8": {"Vzz_1e21_V_per_m2": 3.8, "asymmetry": 0.45}, "C9": {"Vzz_1e21_V_per_m2": 3.94, "asymmetry": 0.26}, "C10": {"Vzz_1e21_V_per_m2": 4.05, "asymmetry": 0.22}, "O1": {"Vzz_1e21_V_per_m2": -12.0, "asymmetry": 0.9, "isotope": "17O", "quadrupole_coupling_size_MHz": 7.41, "highest_NQR_line_MHz": 1.99}, "O2": {"Vzz_1e21_V_per_m2": 10.0, "asymmetry": 0.89, "isotope": "17O", "quadrupole_coupling_size_MHz": 6.22, "highest_NQR_line_MHz": 1.67}, "O3": {"Vzz_1e21_V_per_m2": 10.1, "asymmetry": 0.66, "isotope": "17O", "quadrupole_coupling_size_MHz": 6.26, "highest_NQR_line_MHz": 1.75}, "O4": {"Vzz_1e21_V_per_m2": -12.7, "asymmetry": 0.46, "isotope": "17O", "quadrupole_coupling_size_MHz": 7.84, "highest_NQR_line_MHz": 2.27}, "O5": {"Vzz_1e21_V_per_m2": -13.0, "asymmetry": 0.37, "isotope": "17O", "quadrupole_coupling_size_MHz": 8.06, "highest_NQR_line_MHz": 2.36}, "O6": {"Vzz_1e21_V_per_m2": -17.6, "asymmetry": 1.0, "isotope": "17O", "quadrupole_coupling_size_MHz": 10.9, "highest_NQR_line_MHz": 2.89}, "N1": {"Vzz_1e21_V_per_m2": -7.25, "asymmetry": 0.53, "isotope": "14N", "quadrupole_coupling_size_MHz": 3.58, "highest_NQR_line_MHz": 3.16}, "N2": {"Vzz_1e21_V_per_m2": 4.88, "asymmetry": 0.01, "isotope": "14N", "quadrupole_coupling_size_MHz": 2.41, "highest_NQR_line_MHz": 1.82}, "N3": {"Vzz_1e21_V_per_m2": 4.78, "asymmetry": 0.23, "isotope": "14N", "quadrupole_coupling_size_MHz": 2.36, "highest_NQR_line_MHz": 1.91}, "N4": {"Vzz_1e21_V_per_m2": -7.82, "asymmetry": 0.43, "isotope": "14N", "quadrupole_coupling_size_MHz": 3.86, "highest_NQR_line_MHz": 3.31}, "H1": {"Vzz_1e21_V_per_m2": 3.37, "asymmetry": 0.11, "isotope": "2H", "quadrupole_coupling_size_MHz": 0.233, "highest_NQR_line_MHz": 0.181}, "H2": {"Vzz_1e21_V_per_m2": 2.69, "asymmetry": 0.2, "isotope": "2H", "quadrupole_coupling_size_MHz": 0.186, "highest_NQR_line_MHz": 0.149}, "H3": {"Vzz_1e21_V_per_m2": 3.46, "asymmetry": 0.16, "isotope": "2H", "quadrupole_coupling_size_MHz": 0.239, "highest_NQR_line_MHz": 0.189}, "H4": {"Vzz_1e21_V_per_m2": 3.31, "asymmetry": 0.09, "isotope": "2H", "quadrupole_coupling_size_MHz": 0.228, "highest_NQR_line_MHz": 0.177}, "H5": {"Vzz_1e21_V_per_m2": 2.98, "asymmetry": 0.09, "isotope": "2H", "quadrupole_coupling_size_MHz": 0.206, "highest_NQR_line_MHz": 0.159}, "H6": {"Vzz_1e21_V_per_m2": 3.43, "asymmetry": 0.14, "isotope": "2H", "quadrupole_coupling_size_MHz": 0.237, "highest_NQR_line_MHz": 0.186}, "H7": {"Vzz_1e21_V_per_m2": 3.39, "asymmetry": 0.18, "isotope": "2H", "quadrupole_coupling_size_MHz": 0.234, "highest_NQR_line_MHz": 0.186}, "H8": {"Vzz_1e21_V_per_m2": 2.75, "asymmetry": 0.11, "isotope": "2H", "quadrupole_coupling_size_MHz": 0.19, "highest_NQR_line_MHz": 0.148}, "H9": {"Vzz_1e21_V_per_m2": 2.65, "asymmetry": 0.08, "isotope": "2H", "quadrupole_coupling_size_MHz": 0.183, "highest_NQR_line_MHz": 0.141}, "H10": {"Vzz_1e21_V_per_m2": 2.74, "asymmetry": 0.06, "isotope": "2H", "quadrupole_coupling_size_MHz": 0.19, "highest_NQR_line_MHz": 0.145}, "H11": {"Vzz_1e21_V_per_m2": 2.63, "asymmetry": 0.08, "isotope": "2H", "quadrupole_coupling_size_MHz": 0.182, "highest_NQR_line_MHz": 0.14}, "H12": {"Vzz_1e21_V_per_m2": 2.65, "asymmetry": 0.09, "isotope": "2H", "quadrupole_coupling_size_MHz": 0.183, "highest_NQR_line_MHz": 0.141}, "S1": {"Vzz_1e21_V_per_m2": 18.5, "asymmetry": 0.77, "isotope": "33S", "quadrupole_coupling_size_MHz": 31.1, "highest_NQR_line_MHz": 17.0}, "S2": {"Vzz_1e21_V_per_m2": 18.1, "asymmetry": 0.75, "isotope": "33S", "quadrupole_coupling_size_MHz": 30.3, "highest_NQR_line_MHz": 16.5}}}, "ground_state": {"method": "r²SCAN+rVV10", "program": "dft", "energy_above_hull_meV_per_atom": 211, "magnetic_order": "ferromagnetic", "kind_of_order_is_decided_in_this_method": false}, "notes_on_the_results": {"notes": ["By Löwdin's projections, Cu's d orbitals hold 9.31 electrons, and dxy + dx²−y² − (dxz + dyz)/2 − dz² is −0.58, with z along the axis of Vzz. These counts move charge from anions to cations, so they compare only between sites with like neighbours, and to about 0.03 electron. A positive imbalance makes Vzz more positive, but uneven p orbitals, which aren't counted, often outweigh it.", "Where the asymmetry is near 1, Vzz's sign and axis say little.", "The remaining notes are on the crystal's structure and ground state.", "Its volume ends 6% smaller than in the measured structure from which it began. The calculation leaves out thermal and zero-point expansion.", "The magnetic order is undecided, since the lowest states are too close to rank with confidence."]}, "run_times": {"this_property": ["r²SCAN+rVV10 single point with electric field gradients (70 atoms, 4×4×4 k-mesh, spin-polarised): 2.8 min on 16 vCPUs (Intel Xeon).", "r²SCAN+rVV10 single point (70 atoms, 4×4×4 k-mesh, spin-polarised): 2.6 min on 16 vCPUs (Intel Xeon).", "Together these used 86 vCPU-minutes."]}}